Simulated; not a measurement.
{"material": "amorphous Ta₀.₆P₀.₄O₂.₅ on Si", "family": "amorphous insulators on silicon, germanium and other cubic channels", "design": {"channel": "Si", "host": "Ta", "guest": "P", "share": 0.4, "nitrogen": 0}, "what": "one periodic stack of amorphous Ta₀.₆P₀.₄O₂.₅ and Si(001), with two interfaces", "formula": "Ta19O96P13Si88", "method": "A stack is periodic, with two abrupt interfaces on Si(001), and has no native oxide, interlayer, hydrogen or fixed charge. The insulator has just enough extra anions to take the electrons of the faces' cut bonds. The insulator was melted and quenched between the faces by the learned potential PET-MAD, with every mass set to 25 u, under restraints that keep the channel whole, its back bonds free of anions, the anions apart and the film unpolarised. Then r²SCAN relaxed it for up to about eight steps at one k-point, with the channel's inner planes held, and lined up the two sides by the potentials at their atoms. The insulator's edges are medians over 6 cells of the glass alone, which PET-MAD quenched and r²SCAN relaxed. They are from PBE0 with 1/ε∞ of exact exchange, in one snapshot of PET-MAD's zero-point and 300 K vibrations. The channel's edges are HSE06's at r²SCAN's lattice, with the valence edge raised as spin–orbit coupling raises r²SCAN's. The code is our DFT code, but for the channel's lattice and spin–orbit shift and the glass's ε∞, which are VASP's.", "check_against_measurements": {"summary": "This method failed its check, against internal photoemission from one group on 12 channels and photoemission from seven groups on silicon. Between channels, a change in the insulator's conduction edge over the channel's valence edge was 0.68 eV off (root mean square), where 0.5 was allowed and predicting no change gives 0.70. A change of insulator was 0.69 eV off for electrons, against 0.64, and 0.87 for holes, against 0.92. Without silica, both were about twice as far off as predicting no change. Against internal photoemission, the conduction edges of insulators other than silica lay 0.5 eV too low on silicon, on average, and 0.5 eV too high on germanium. Barriers for holes were 0.7 eV too high on average, and Al₂O₃'s and HfO₂'s on silicon 0.9 to 2.3 eV too high. Nine of the alloy channels weren't compared, SiGe among them. The channel's gap, which the barrier for electrons subtracts, is unchecked, as are the density, the permittivity and the bonds.", "properties": {}}, "caveats": ["The potential feels no long-range field, and it sets where the ions near the interface end up, and so the interface's dipole. Melting eight pairs again in r²SCAN moved their mean barriers by up to 0.7 eV, and the standard errors leave that out.", "A stack has a gap if r²SCAN gives it over 0.3 eV at its one k-point. The others are averaged in, and the mean is unsound if they are the majority.", "By our own rule, a cell is partly crystallised if its cations' strongest Bragg peak is over half a perfect crystal's. Glassy ones have 0.15 to 0.4 of it, and some lie between.", "The hybrid's gaps of these glasses can miss those of real films by about 2 eV either way. Silica's is 9.9 eV against a measured 8.9 (Afanas'ev and Stesmans, 2000)."], "against_photoemission": "This very pair wasn't compared. In the check's Ta₂O₅ on Si, the barrier for holes is 0.53 eV above one group's measured value. This design may miss by another amount.", "this_stack": {"electron_barrier_ev": 0.714, "hole_barrier_ev": 4.472, "r2scan_gap_at_one_k_point_ev": 0.042}, "mean_of_all_stacks": {"electron_barrier_ev": 1.195, "hole_barrier_ev": 3.993, "percent_with_a_gap": 60.0}, "partly_crystallised": false, "strongest_bragg_peak_of_the_cations": 0.202, "mean_atom_of_the_channel_faces": {"bonds_to_insulator_anions": 2.25, "bonds_to_insulator_cations": 0.0, "bonds_along_the_face": 0.0, "share_with_under_four_bonds": 0.0}, "largest_force_left_ev_angstrom": 0.11, "quench_ps": 13.8, "structure_from_learned_potential": {"lattice_angstrom": [[10.88, 0.0, 0.0], [0.0, 10.88, 0.0], [0.0, 0.0, 32.304]], "sites_fractional": [["Si", 0.0059, 0.016, 0.4172], ["Si", 0.2211, 0.2092, 0.4268], ["Si", 0.9793, 0.4689, 0.4254], ["Si", 0.2772, 0.7786, 0.4114], ["Si", 0.4812, 0.9775, 0.416], ["Si", 0.7145, 0.3449, 0.4416], ["Si", 0.53, 0.5188, 0.4369], ["Si", 0.7202, 0.7319, 0.421], ["Si", 0.1187, 0.3606, 0.3824], ["Si", 0.3713, 0.1274, 0.3805], ["Si", 0.1215, 0.8793, 0.3755], ["Si", 0.3795, 0.6259, 0.374], ["Si", 0.6141, 0.3908, 0.3791], ["Si", 0.8602, 0.1369, 0.3823], ["Si", 0.6294, 0.8762, 0.3767], ["Si", 0.8755, 0.6215, 0.3838], ["Si", 0.9949, 0.2427, 0.3378], ["Si", 0.2507, 0.0035, 0.3357], ["Si", 0.9961, 0.7463, 0.3378], ["Si", 0.2455, 0.494, 0.3389], ["Si", 0.4983, 0.252, 0.3385], ["Si", 0.7557, 0.0053, 0.3373], ["Si", 0.5038, 0.7508, 0.3347], ["Si", 0.7511, 0.5035, 0.3377], ["Si", 0.125, 0.125, 0.2947], ["Si", 0.375, 0.375, 0.2947], ["Si", 0.125, 0.625, 0.2947], ["Si", 0.375, 0.875, 0.2947], ["Si", 0.625, 0.125, 0.2947], ["Si", 0.875, 0.375, 0.2947], ["Si", 0.625, 0.625, 0.2947], ["Si", 0.875, 0.875, 0.2947], ["Si", 0.0, 0.0, 0.2526], ["Si", 0.25, 0.25, 0.2526], ["Si", 0.0, 0.5, 0.2526], ["Si", 0.25, 0.75, 0.2526], ["Si", 0.5, 0.0, 0.2526], ["Si", 0.75, 0.25, 0.2526], ["Si", 0.5, 0.5, 0.2526], ["Si", 0.75, 0.75, 0.2526], ["Si", 0.125, 0.375, 0.2105], ["Si", 0.375, 0.125, 0.2105], ["Si", 0.125, 0.875, 0.2105], ["Si", 0.375, 0.625, 0.2105], ["Si", 0.625, 0.375, 0.2105], ["Si", 0.875, 0.125, 0.2105], ["Si", 0.625, 0.875, 0.2105], ["Si", 0.875, 0.625, 0.2105], ["Si", 0.0, 0.25, 0.1684], ["Si", 0.25, 0.0, 0.1684], ["Si", 0.0, 0.75, 0.1684], ["Si", 0.25, 0.5, 0.1684], ["Si", 0.5, 0.25, 0.1684], ["Si", 0.75, 0.0, 0.1684], ["Si", 0.5, 0.75, 0.1684], ["Si", 0.75, 0.5, 0.1684], ["Si", 0.125, 0.125, 0.1263], ["Si", 0.375, 0.375, 0.1263], ["Si", 0.125, 0.625, 0.1263], ["Si", 0.375, 0.875, 0.1263], ["Si", 0.625, 0.125, 0.1263], ["Si", 0.875, 0.375, 0.1263], ["Si", 0.625, 0.625, 0.1263], ["Si", 0.875, 0.875, 0.1263], ["Si", 0.0017, 0.0052, 0.083], ["Si", 0.2539, 0.2467, 0.0846], ["Si", 0.9958, 0.5018, 0.0856], ["Si", 0.252, 0.7501, 0.0841], ["Si", 0.5009, 0.9948, 0.0833], ["Si", 0.7587, 0.2512, 0.0831], ["Si", 0.4998, 0.4963, 0.0866], ["Si", 0.7521, 0.753, 0.0819], ["Si", 0.1018, 0.353, 0.0481], ["Si", 0.3792, 0.1211, 0.0412], ["Si", 0.1253, 0.8761, 0.0422], ["Si", 0.3655, 0.6052, 0.0447], ["Si", 0.6282, 0.3772, 0.0456], ["Si", 0.9347, 0.1834, 0.0445], ["Si", 0.6171, 0.8666, 0.0381], ["Si", 0.8739, 0.6227, 0.0405], ["Si", 0.0101, 0.1828, 0.9774], ["Si", 0.232, 0.0171, 0.0003], ["Si", 0.0266, 0.7245, 0.0021], ["Si", 0.2139, 0.4993, 0.0045], ["Si", 0.5307, 0.2333, 0.0047], ["Si", 0.6376, 0.9976, 0.9792], ["Si", 0.5151, 0.7002, 0.0039], ["Si", 0.7305, 0.5081, 0.0006], ["O", 0.7295, 0.877, 0.8243], ["Ta", 0.738, 0.9018, 0.8886], ["O", 0.5945, 0.1145, 0.5291], ["Ta", 0.1333, 0.2373, 0.774], ["O", 0.2863, 0.2846, 0.6798], ["P", 0.8445, 0.9012, 0.4873], ["P", 0.2099, 0.6565, 0.787], ["O", 0.7044, 0.2822, 0.8169], ["O", 0.7271, 0.9611, 0.6139], ["O", 0.0811, 0.5095, 0.4606], ["Ta", 0.8049, 0.3663, 0.7747], ["O", 0.0964, 0.1046, 0.8788], ["O", 0.8705, 0.8703, 0.5321], ["O", 0.1379, 0.1522, 0.7201], ["O", 0.7566, 0.0155, 0.4859], ["P", 0.7468, 0.0929, 0.6326], ["P", 0.2629, 0.7096, 0.5505], ["O", 0.4142, 0.1681, 0.8214], ["O", 0.3558, 0.7445, 0.8875], ["O", 0.339, 0.9848, 0.8775], ["O", 0.0078, 0.3174, 0.9554], ["O", 0.573, 0.8277, 0.8913], ["O", 0.2386, 0.3526, 0.7525], ["Ta", 0.5695, 0.2864, 0.6892], ["O", 0.8327, 0.6053, 0.6611], ["O", 0.5041, 0.8931, 0.8133], ["O", 0.2127, 0.7172, 0.4509], ["O", 0.9614, 0.0856, 0.9415], ["O", 0.2515, 0.4324, 0.518], ["O", 0.2684, 0.8376, 0.6431], ["Ta", 0.6313, 0.4495, 0.8449], ["O", 0.7676, 0.435, 0.8813], ["O", 0.1502, 0.137, 0.9862], ["P", 0.9688, 0.7147, 0.9139], ["P", 0.1889, 0.1856, 0.6765], ["O", 0.7793, 0.7941, 0.4658], ["O", 0.1581, 0.5321, 0.8152], ["O", 0.9664, 0.2917, 0.7779], ["O", 0.363, 0.6649, 0.5215], ["O", 0.0417, 0.4394, 0.8746], ["O", 0.7369, 0.9611, 0.9435], ["Ta", 0.2948, 0.4579, 0.7057], ["Ta", 0.5403, 0.2258, 0.7865], ["O", 0.3775, 0.8779, 0.4296], ["P", 0.8166, 0.4684, 0.6795], ["O", 0.6884, 0.1335, 0.6733], ["O", 0.6838, 0.2944, 0.7399], ["O", 0.2677, 0.6379, 0.5928], ["Ta", 0.4648, 0.7429, 0.844], ["O", 0.3481, 0.6749, 0.8062], ["P", 0.932, 0.2312, 0.5415], ["O", 0.619, 0.4345, 0.4678], ["O", 0.4084, 0.2601, 0.5536], ["O", 0.4644, 0.4209, 0.7032], ["O", 0.4757, 0.2933, 0.9621], ["O", 0.1137, 0.106, 0.4346], ["O", 0.6966, 0.1807, 0.5986], ["O", 0.4292, 0.028, 0.5976], ["O", 0.2715, 0.8473, 0.5599], ["O", 0.2818, 0.451, 0.9621], ["O", 0.6473, 0.1409, 0.9932], ["O", 0.2678, 0.9404, 0.958], ["O", 0.8256, 0.2682, 0.517], ["Ta", 0.3792, 0.372, 0.9213], ["O", 0.5078, 0.9915, 0.9534], ["O", 0.689, 0.4201, 0.6692], ["O", 0.8842, 0.0104, 0.8748], ["O", 0.4428, 0.7536, 0.9638], ["O", 0.8577, 0.3924, 0.4434], ["Ta", 0.2371, 0.2659, 0.5313], ["O", 0.0702, 0.9385, 0.6026], ["Ta", 0.2266, 0.677, 0.6483], ["P", 0.9626, 0.1119, 0.8939], ["O", 0.4797, 0.1994, 0.7321], ["O", 0.5177, 0.4202, 0.8902], ["O", 0.2737, 0.4648, 0.8786], ["O", 0.8401, 0.7621, 0.8972], ["O", 0.0594, 0.2455, 0.5202], ["O", 0.9568, 0.9409, 0.4621], ["Ta", 0.9034, 0.4095, 0.9171], ["O", 0.1775, 0.3085, 0.8316], ["O", 0.512, 0.3912, 0.803], ["O", 0.8385, 0.478, 0.7261], ["O", 0.9433, 0.3048, 0.5831], ["O", 0.6309, 0.0628, 0.7838], ["O", 0.169, 0.4856, 0.6624], ["O", 0.5383, 0.0197, 0.4627], ["Ta", 0.2692, 0.1216, 0.8554], ["O", 0.9139, 0.3889, 0.6611], ["O", 0.2395, 0.0728, 0.6547], ["O", 0.2732, 0.2288, 0.474], ["O", 0.3863, 0.5226, 0.4529], ["O", 0.9046, 0.238, 0.887], ["O", 0.2192, 0.1052, 0.5637], ["O", 0.6226, 0.6066, 0.9858], ["O", 0.9937, 0.5589, 0.6065], ["Ta", 0.5161, 0.1672, 0.5843], ["O", 0.7626, 0.5051, 0.8028], ["O", 0.9248, 0.0902, 0.554], ["O", 0.144, 0.6688, 0.5289], ["O", 0.6294, 0.0396, 0.861], ["O", 0.0703, 0.7329, 0.8851], ["O", 0.1254, 0.6149, 0.9915], ["O", 0.6028, 0.6521, 0.4375], ["P", 0.9422, 0.662, 0.6339], ["O", 0.9824, 0.7836, 0.957], ["Ta", 0.057, 0.3851, 0.6196], ["Ta", 0.2355, 0.5703, 0.4828], ["P", 0.6362, 0.0951, 0.4855], ["O", 0.3541, 0.6169, 0.6788], ["O", 0.1868, 0.0955, 0.8012], ["P", 0.1624, 0.4407, 0.8515], ["O", 0.2416, 0.5825, 0.7457], ["O", 0.8888, 0.769, 0.6102], ["O", 0.6672, 0.2064, 0.4595], ["O", 0.1837, 0.3491, 0.5857], ["O", 0.7886, 0.4283, 0.9626], ["O", 0.8894, 0.0855, 0.6338], ["O", 0.0802, 0.2361, 0.6522], ["P", 0.6248, 0.9711, 0.8193], ["Ta", 0.2496, 0.9812, 0.6011], ["O", 0.9399, 0.5807, 0.9278], ["Ta", 0.4002, 0.88, 0.9265], ["Ta", 0.9067, 0.9506, 0.5898], ["O", 0.3108, 0.2296, 0.9004], ["O", 0.5806, 0.6181, 0.843], ["O", 0.4995, 0.2505, 0.6366], ["O", 0.047, 0.705, 0.6627]]}, "structure_after_r2scan": {"lattice_angstrom": [[10.88, 0.0, 0.0], [0.0, 10.88, 0.0], [0.0, 0.0, 32.304]], "sites_fractional": [["Si", 0.0045, 0.0188, 0.4155], ["Si", 0.2147, 0.2147, 0.4249], ["Si", 0.9718, 0.4717, 0.4242], ["Si", 0.2755, 0.7817, 0.4106], ["Si", 0.4776, 0.98, 0.4147], ["Si", 0.7054, 0.3557, 0.4414], ["Si", 0.5157, 0.5287, 0.4312], ["Si", 0.7138, 0.737, 0.4196], ["Si", 0.1136, 0.3648, 0.3816], ["Si", 0.3685, 0.1316, 0.3803], ["Si", 0.119, 0.8808, 0.3754], ["Si", 0.3804, 0.6269, 0.3754], ["Si", 0.614, 0.39, 0.3781], ["Si", 0.8565, 0.1388, 0.3819], ["Si", 0.6263, 0.8805, 0.3751], ["Si", 0.8713, 0.6256, 0.3836], ["Si", 0.9943, 0.2421, 0.3372], ["Si", 0.2503, 0.0038, 0.3356], ["Si", 0.9954, 0.7469, 0.3374], ["Si", 0.2457, 0.4962, 0.3388], ["Si", 0.4991, 0.2521, 0.3379], ["Si", 0.7563, 0.006, 0.3364], ["Si", 0.5016, 0.7506, 0.3344], ["Si", 0.7506, 0.503, 0.3374], ["Si", 0.125, 0.125, 0.2947], ["Si", 0.375, 0.375, 0.2947], ["Si", 0.125, 0.625, 0.2947], ["Si", 0.375, 0.875, 0.2947], ["Si", 0.625, 0.125, 0.2947], ["Si", 0.875, 0.375, 0.2947], ["Si", 0.625, 0.625, 0.2947], ["Si", 0.875, 0.875, 0.2947], ["Si", 0.0, 0.0, 0.2526], ["Si", 0.25, 0.25, 0.2526], ["Si", 0.0, 0.5, 0.2526], ["Si", 0.25, 0.75, 0.2526], ["Si", 0.5, 0.0, 0.2526], ["Si", 0.75, 0.25, 0.2526], ["Si", 0.5, 0.5, 0.2526], ["Si", 0.75, 0.75, 0.2526], ["Si", 0.125, 0.375, 0.2105], ["Si", 0.375, 0.125, 0.2105], ["Si", 0.125, 0.875, 0.2105], ["Si", 0.375, 0.625, 0.2105], ["Si", 0.625, 0.375, 0.2105], ["Si", 0.875, 0.125, 0.2105], ["Si", 0.625, 0.875, 0.2105], ["Si", 0.875, 0.625, 0.2105], ["Si", 0.0, 0.25, 0.1684], ["Si", 0.25, 0.0, 0.1684], ["Si", 0.0, 0.75, 0.1684], ["Si", 0.25, 0.5, 0.1684], ["Si", 0.5, 0.25, 0.1684], ["Si", 0.75, 0.0, 0.1684], ["Si", 0.5, 0.75, 0.1684], ["Si", 0.75, 0.5, 0.1684], ["Si", 0.125, 0.125, 0.1263], ["Si", 0.375, 0.375, 0.1263], ["Si", 0.125, 0.625, 0.1263], ["Si", 0.375, 0.875, 0.1263], ["Si", 0.625, 0.125, 0.1263], ["Si", 0.875, 0.375, 0.1263], ["Si", 0.625, 0.625, 0.1263], ["Si", 0.875, 0.875, 0.1263], ["Si", 0.0005, 0.0056, 0.0831], ["Si", 0.2534, 0.2467, 0.0846], ["Si", 0.9958, 0.5015, 0.0856], ["Si", 0.2507, 0.75, 0.0839], ["Si", 0.5, 0.9941, 0.0831], ["Si", 0.7576, 0.2508, 0.083], ["Si", 0.4987, 0.4964, 0.0864], ["Si", 0.7513, 0.752, 0.0818], ["Si", 0.1007, 0.3519, 0.0479], ["Si", 0.3754, 0.1186, 0.0409], ["Si", 0.1206, 0.8733, 0.0418], ["Si", 0.3619, 0.6037, 0.0446], ["Si", 0.6236, 0.3732, 0.0452], ["Si", 0.9347, 0.1847, 0.0448], ["Si", 0.613, 0.8628, 0.0377], ["Si", 0.8709, 0.6192, 0.0403], ["Si", 0.0041, 0.1771, 0.9773], ["Si", 0.2269, 0.0138, 0.0003], ["Si", 0.0224, 0.7203, 0.0017], ["Si", 0.2104, 0.4971, 0.0044], ["Si", 0.526, 0.2287, 0.004], ["Si", 0.6302, 0.9919, 0.9783], ["Si", 0.5108, 0.6967, 0.0034], ["Si", 0.726, 0.5047, 0.0009], ["O", 0.7208, 0.8738, 0.8225], ["Ta", 0.7298, 0.8957, 0.887], ["O", 0.5903, 0.1153, 0.5278], ["Ta", 0.1208, 0.2347, 0.7723], ["O", 0.2722, 0.2887, 0.6786], ["P", 0.8388, 0.9088, 0.4848], ["P", 0.1981, 0.6522, 0.788], ["O", 0.6925, 0.2782, 0.8153], ["O", 0.7132, 0.9718, 0.6108], ["O", 0.0748, 0.5114, 0.4593], ["Ta", 0.7937, 0.365, 0.7728], ["O", 0.0859, 0.1, 0.878], ["O", 0.8632, 0.8793, 0.53], ["O", 0.128, 0.15, 0.7185], ["O", 0.7553, 0.0265, 0.4826], ["P", 0.7357, 0.1016, 0.6307], ["P", 0.2507, 0.7133, 0.5497], ["O", 0.4037, 0.1619, 0.82], ["O", 0.3472, 0.7385, 0.887], ["O", 0.3278, 0.9785, 0.8764], ["O", 0.0012, 0.3108, 0.9544], ["O", 0.5635, 0.823, 0.8895], ["O", 0.2207, 0.355, 0.7509], ["Ta", 0.5551, 0.2892, 0.6877], ["O", 0.817, 0.6118, 0.6605], ["O", 0.4953, 0.8864, 0.8118], ["O", 0.2108, 0.7214, 0.4508], ["O", 0.954, 0.079, 0.9416], ["O", 0.2367, 0.4402, 0.5205], ["O", 0.2551, 0.8448, 0.642], ["Ta", 0.6222, 0.4417, 0.8439], ["O", 0.7567, 0.4264, 0.8812], ["O", 0.1461, 0.1329, 0.9844], ["P", 0.9604, 0.7084, 0.9133], ["P", 0.174, 0.1902, 0.675], ["O", 0.7707, 0.8021, 0.4645], ["O", 0.1466, 0.5297, 0.8158], ["O", 0.9541, 0.2885, 0.7755], ["O", 0.3535, 0.6652, 0.5227], ["O", 0.0308, 0.4315, 0.8736], ["O", 0.7275, 0.9557, 0.9416], ["Ta", 0.2797, 0.461, 0.7044], ["Ta", 0.5295, 0.2221, 0.7846], ["O", 0.3754, 0.8806, 0.4295], ["P", 0.8002, 0.4743, 0.6785], ["O", 0.6769, 0.1384, 0.6717], ["O", 0.6704, 0.2937, 0.7386], ["O", 0.2501, 0.6444, 0.5928], ["Ta", 0.4553, 0.7373, 0.8435], ["O", 0.3365, 0.6694, 0.8059], ["P", 0.9206, 0.2397, 0.5398], ["O", 0.6066, 0.4462, 0.4646], ["O", 0.3976, 0.2628, 0.5517], ["O", 0.4484, 0.424, 0.7023], ["O", 0.4688, 0.286, 0.9613], ["O", 0.1102, 0.1095, 0.4341], ["O", 0.6874, 0.1931, 0.5977], ["O", 0.4171, 0.0347, 0.5955], ["O", 0.2622, 0.8511, 0.5589], ["O", 0.278, 0.4471, 0.9622], ["O", 0.6415, 0.136, 0.9913], ["O", 0.2604, 0.9346, 0.9581], ["O", 0.8131, 0.2757, 0.5155], ["Ta", 0.3709, 0.3647, 0.9209], ["O", 0.4995, 0.9844, 0.9531], ["O", 0.6721, 0.4277, 0.6683], ["O", 0.8758, 0.0039, 0.8746], ["O", 0.4378, 0.7465, 0.9625], ["O", 0.8503, 0.3992, 0.444], ["Ta", 0.2263, 0.2741, 0.5295], ["O", 0.0573, 0.9433, 0.6], ["Ta", 0.2115, 0.6856, 0.648], ["P", 0.9535, 0.1056, 0.894], ["O", 0.4664, 0.1991, 0.7302], ["O", 0.5071, 0.4114, 0.8888], ["O", 0.2624, 0.459, 0.8789], ["O", 0.8316, 0.7563, 0.8967], ["O", 0.0476, 0.2549, 0.5186], ["O", 0.9536, 0.9434, 0.4603], ["Ta", 0.8944, 0.4024, 0.9166], ["O", 0.1695, 0.3056, 0.8302], ["O", 0.4999, 0.3862, 0.8018], ["O", 0.8223, 0.4819, 0.7252], ["O", 0.9301, 0.3141, 0.5813], ["O", 0.6193, 0.0575, 0.7822], ["O", 0.1531, 0.4901, 0.6615], ["O", 0.5359, 0.0243, 0.461], ["Ta", 0.2595, 0.1166, 0.8538], ["O", 0.8964, 0.3954, 0.6593], ["O", 0.2229, 0.0804, 0.6515], ["O", 0.2638, 0.2392, 0.4727], ["O", 0.3768, 0.5206, 0.4549], ["O", 0.8925, 0.2305, 0.8874], ["O", 0.2063, 0.1102, 0.5614], ["O", 0.6197, 0.6043, 0.9855], ["O", 0.9775, 0.5657, 0.6055], ["Ta", 0.5074, 0.1721, 0.582], ["O", 0.7519, 0.5009, 0.8029], ["O", 0.914, 0.0996, 0.5526], ["O", 0.1331, 0.6761, 0.5275], ["O", 0.6197, 0.0343, 0.8596], ["O", 0.0613, 0.7272, 0.8843], ["O", 0.123, 0.6128, 0.9902], ["O", 0.5965, 0.6595, 0.4362], ["P", 0.9262, 0.6686, 0.6328], ["O", 0.9753, 0.7768, 0.9563], ["Ta", 0.0433, 0.3913, 0.6186], ["Ta", 0.2288, 0.5735, 0.4813], ["P", 0.6315, 0.102, 0.4838], ["O", 0.3358, 0.6231, 0.6793], ["O", 0.1752, 0.0937, 0.8001], ["P", 0.1528, 0.4349, 0.8513], ["O", 0.2259, 0.5834, 0.746], ["O", 0.8723, 0.7763, 0.6098], ["O", 0.657, 0.2163, 0.4589], ["O", 0.1709, 0.3494, 0.5863], ["O", 0.7829, 0.4233, 0.9629], ["O", 0.8778, 0.0908, 0.6323], ["O", 0.0631, 0.2448, 0.6531], ["P", 0.6144, 0.9663, 0.8178], ["Ta", 0.2388, 0.9872, 0.5984], ["O", 0.9312, 0.5746, 0.9267], ["Ta", 0.391, 0.8737, 0.9261], ["Ta", 0.8942, 0.9575, 0.5874], ["O", 0.3012, 0.223, 0.8993], ["O", 0.5683, 0.6101, 0.8426], ["O", 0.4876, 0.2526, 0.6353], ["O", 0.0312, 0.7109, 0.6617]]}, "definitions": "The barrier for holes is the channel's valence edge less the insulator's, and that for electrons is the insulator's conduction edge less the channel's. By our own rule, the glass's valence edge passes over one filled level for every 20 anions, which in oxides usually puts it 0.2 to 0.7 eV under the highest, and with nitrogen can put it further. Its conduction edge passes over up to as many empty levels that are spread over fewer than ten atoms.", "run_times": ["r²SCAN and HSE06 on the channel's crystal in our DFT code (8 atoms): 26 s on 16 vCPUs (Intel Xeon).", "melt, quench and vibrations of the glass with PET-MAD, 6 runs (105 atoms): 2,458 to 2,575 s each on 4 vCPUs (AMD EPYC).", "r²SCAN relaxation of the glass in our DFT code, 6 runs (105 atoms): 384 to 1,016 s each on 16 vCPUs (AMD EPYC, Intel Xeon).", "levels of the glass in our DFT code, once with HSE06 and twice with dielectric-dependent PBE0, 6 runs (105 atoms): 274 to 601 s each on 16 vCPUs (AMD EPYC, Intel Xeon).", "melt and quench of the insulator on the channel with PET-MAD, 10 runs (216 atoms): 609 to 1,135 s each on 16 vCPUs (AMD EPYC, Intel Xeon).", "r²SCAN relaxation of the stack in our DFT code, 10 runs (216 atoms): 138 to 379 s each on 16 vCPUs (AMD EPYC, Intel Xeon)."]}